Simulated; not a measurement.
{"formula": "MgGa2O4", "space_group": "P4_122", "property": "point defect", "of": {"defect": "interstitial Ga"}, "method": {"name": "DD-RSH-CAM supercell at one k-point, with the atoms held where r²SCAN left them after a search in PBEsol, and corrected for its size", "program": "VASP 6.6.1, with our DFT code for the band gap and the permittivities, and pydefect 0.10.1 for the correction"}, "notes": ["Charges from +3 to +1 were calculated, in a supercell of 112 atoms whose images lie 11.7 Å apart. There, at one mean-value k-point, away from Γ, VASP relaxed nine defect structures with PBEsol, and then, with r²SCAN, the best at each charge that the defect held. A relaxation stops, often at its first step in the second functional, once it is predicted to gain under 4 meV more in the first or 8 meV in the second, and that gain is counted. One that runs out of steps may have up to 50 meV left. The size correction (after Kumagai and Oba) uses a static permittivity of 9.5 to 9.6 by axis.", "VASP then ran DD-RSH-CAM on four of the defect's structures and on the perfect cell, with the atoms held. Those are the states that were stable in r²SCAN or might become so, and the hybrid hasn't tested any other charge. The valence-band top is the perfect cell's highest level, moved by r²SCAN's step from its k-point to the true top, and the gap of 6.4 eV is DD-RSH-CAM's by our DFT code. DD-RSH-CAM's share of exact exchange falls from 100% at short range to 28% at long range, which is the inverse of the crystal's electronic permittivity, and is half way between at 0.3 Å.", "Only its likeliest places were calculated, so a lower one may have been missed. Only the nearest neighbours are listed, so longer bonds may be left out.", "The remaining notes are on the crystal's structure and ground state.", "The gap in r²SCAN is typically 20 to 30% too narrow, by our tests."], "caution": "Some of these results are doubtful; see the notes after them.", "structure": {"cell": {"a": 5.849, "c": 8.264}, "sites": [["Mg", "4a", 0, 0.2448, 0], ["Ga", "4b", 0.5, 0.2427, 0], ["Ga", "4c", 0.2533, 0.2533, 0.375], ["O", "8d", 0.0106, 0.2579, 0.751], ["O", "8d", 0.258, 0.4865, 0.9899]], "relaxed_in": "r²SCAN", "starting_structure": "a calculated one from the Open Quantum Materials Database"}, "values": {"host_band_gap_eV": 6.37, "stable_charges": [3, 1, 0], "further_charges_may_be_stable": true, "transition_levels": [{"charges": "+3/+1", "above_valence_band_eV": 5.17, "below_conduction_band_eV": 1.19}, {"charges": "+1/0", "above_valence_band_eV": 6.32, "below_conduction_band_eV": 0.04, "kind": "shallow donor"}]}, "ground_state": {"method": "r²SCAN", "program": "our DFT code", "energy_above_hull_meV_per_atom": 0, "magnetic_order": "none"}, "notes_on_the_results": {"notes": ["As the Fermi level rises through the gap, the defect's charge goes from +3 to +1, then 0. (+3/+1) lies 5.17 eV above the valence-band top and 1.19 eV below the conduction-band bottom. It takes more than one electron at once (negative U), and there the charge +2 lies 0.52 eV higher. (+1/0) is shallow: no supercell had that charge, and a hydrogen-like model with a calculated band mass of 0.3 free-electron masses binds it by roughly 0.045 eV. No negative state was found to be stable in the gap.", "Counting from the valence-band top, the study from r²SCAN's energies, in HSE06's gap of 4.8 eV, has (+3/+2) at 3.76 eV; (+2/+1) unsettled at 4.12 eV; (+1/0) shallow, about 0.045 eV from the conduction-band bottom by a hydrogen-like model. That puts (+3/+2) 1.00 eV below HSE06's conduction-band bottom. That study's energy at a charge of +2 isn't plain r²SCAN's, whose self-interaction tends to spread a carrier. The trapped electron's energy is taken from its orbital, as calculated in the same structure without that carrier. Not all of that study's levels are settled.", "At a charge of +3, it has 5 O at 1.78 to 2.11 Å, and one Ga atom has moved 1.4 Å away from it. At a charge of +1, it has 3 O at 1.76 to 2.02 Å.", "At a charge of +1, DD-RSH-CAM leaves a force of 0.7 eV/Å, net of any in the perfect cell, on an atom, so that state might gain up to some tenths of an eV by relaxing. With self-interaction taken out, the study in r²SCAN traps an electron 1.00 eV from the conduction-band bottom, at a charge of +2. Methods can differ by half an eV or more on such a carrier, even on one structure.", "No run was made at a charge of 0, so a deeper state there isn't ruled out. No run was made at a negative charge, since the search stops where PBEsol shows no level of the defect's own for more electrons, so such a state isn't ruled out.", "A shallow level's depth isn't the hybrid's own, since the model takes its mass and permittivity from the study in r²SCAN. In our tests on nine oxides of Zn, Cd or main-group metals, DD-RSH-CAM's gap was always wider than the measured one, by 0.7 eV on average. So this gap may be too wide, and levels may lie nearer one edge or both than is given."], "on_the_method": {"known_error": "This sort of defect wasn't checked systematically, but donors' levels deeper than 0.1 eV were 0.4 eV from measured ones on average, and anion vacancies' 0.2 eV."}}, "run_times": {"this_property": ["Our DFT code, r²SCAN DFPT permittivity and Born charges with their ground state (28 atoms, 36 k-points, further k-points of its own for the field's response): 19 s on 16 vCPUs (AMD EPYC).", "Our DFT code, RPA@r²SCAN dielectric matrix at one q-point with its ground state (28 atoms, 2 k-points, 1,180 empty bands, 150 eV screening cutoff): 25 s on 16 vCPUs (AMD EPYC).", "Our DFT code, DD-RSH-CAM single point (28 atoms, 32 k-points): 80 s on 16 vCPUs (Intel Xeon).", "Our DFT code, r²SCAN single point (28 atoms, 36 k-points): 18 s on 4 vCPUs (AMD EPYC).", "Our DFT code, HSE06 single point (28 atoms, 32 k-points): 75 s on 16 vCPUs (AMD EPYC).", "Our DFT code, r²SCAN single point with band energies (28 atoms, 64 k-points, bands at 4 k-points): 19 s on 4 vCPUs (Intel Xeon).", "Our DFT code, r²SCAN DFPT Γ-point phonons, permittivity and Born charges with their ground state (28 atoms, 36 k-points, further k-points of its own for the field's response): 76 s on 16 vCPUs (AMD EPYC).", "pydefect, finite-size charge corrections, 23 runs: 2 to 4 s each on 4 vCPUs (AMD EPYC), summing to 58 s.", "Its runs, timed or not, include those on the perfect crystal, and the semilocal search for the defect's structures."]}}